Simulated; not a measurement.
{"formula": "AlO(OH)", "space_group": "Pmn2_1", "property": "spin–orbit splittings at the band edges", "method": {"name": "r²SCAN with spin–orbit coupling", "program": "dft", "known_error": "In our tests on 11 semiconductors with no atom heavier than tellurium, r²SCAN's split-off energies were typically 5% under the measured ones (in Carrier and Wei, arXiv:cond-mat/0403409), while its gaps are usually too narrow, and its spin splittings have had only one test against measurement (Sakano et al., arXiv:1205.3005)."}, "notes": ["The bands, and so the gap, were made self-consistent with spin–orbit coupling, with no atom moved.", "Coordinates of k are in the reciprocal axes of the conventional cell.", "The remaining notes are on the crystal's structure and ground state.", "The measured crystal that matches it was made under high pressure, and may be only metastable at normal pressure.", "A real form can lie above another if it is made at high pressure or temperature. DFT can also misrank two forms, as r²SCAN puts rutile above anatase, and hcp Co above bcc.", "The gap in r²SCAN is typically 20 to 30% too narrow, by our tests."], "structure": {"cell": {"a": 2.832, "b": 4.226, "c": 4.715}, "sites": [["Al", "2a", 0, 0.2235, 0], ["O", "2a", 0, 0.0008, 0.3413], ["O", "2a", 0, 0.5009, 0.6454], ["H", "2a", 0, 0.3068, 0.5176]], "relaxed_in": "r²SCAN", "starting_structure": "a measured one from the Crystallography Open Database"}, "values": {"r²SCAN_gap_without_the_coupling_eV": 6.86, "r²SCAN_gap_with_the_coupling_eV": 6.86, "valence_top_at": "near k = (0, 0.08, 0)", "conduction_bottom_at": "Γ", "valence_spin_splitting_meV": 6, "valence_spin_splitting_coefficient_α_eV_Å": "under 0.05", "conduction_spin_splitting_meV": 0, "conduction_spin_splitting_coefficient_α_eV_Å": "under 0.05"}, "ground_state": {"method": "r²SCAN", "program": "dft", "energy_above_hull_meV_per_atom": 26, "magnetic_order": "none"}, "notes_on_the_results": {"notes": ["Without the coupling, neither edge is a threefold level that lies clear of the other bands, so no split-off energy is given.", "Spins at the valence edge: the band's two branches lie 6.0 meV apart. The edge lies 0.124 Å⁻¹ from Γ, where time reversal makes them meet, and 2.5 meV higher than the band there. Near Γ they have no splitting that is linear in k, or one with a coefficient under 0.05 eV Å. The fit gives about 0.039, which is too small to be resolved here.", "Spins at the conduction edge: the band's two branches lie within 1 meV of each other. Near Γ they have no splitting that is linear in k, or one with a coefficient under 0.05 eV Å.", "The remaining notes are on the crystal's structure and ground state.", "The crystal lies 26 meV per atom above another structure of this formula, a measured one (COD 9005758) in space group Pnma."]}, "run_times": {"this_property": ["r²SCAN+SOC single point with band energies (8 atoms, 144 k-points, with a search for the band edges over many further k-points): 7 s on 16 vCPUs (AMD EPYC)."]}}